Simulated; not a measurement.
{"material": "P6/mmm YCu₅(10-10) on I4₁md TaAs(103)", "family": "joints between two conductors", "design": {"substrate": "TaAs", "film": "YCu5", "fit": 1}, "method": "One abrupt interface between two stoichiometric slabs in vacuum, at 0 K, with the film strained to the substrate. Indices are on the axes of each space group's standard setting. Each crystal was relaxed beforehand in r²SCAN+rVV10 in VASP. The learned potential PET-MAD ranked its faces and endings, and with D3 chose the arrangement, and but for magnetic metals and some other magnets set the film's thinning and inner displacements and each slab's far face, which DFT holds as they are. r²SCAN+rVV10 in our DFT code (PAW, 480 eV, dipole correction) relaxed up to 6 Å on each side of the interface, and the same atoms of each slab alone, for up to three pairs of endings. The values are those of the pair with the highest work of separation less the cost of its two cuts, which is the potential's less what the bare slabs gain in DFT.", "check_against_measurements": {"summary": "The works were compared with published values for 30 pairs. The 6 pairs of solid elements, whose values rest on estimated surface energies, were 0.27 J/m² off (root mean square), but the 24 of a metal on a carbide, nitride or boride, mostly measured as liquid drops and then raised by 28% (the median by which the solid metals' calculated surface energies exceed their liquids' measured surface tensions), were 1.3 J/m² too high on average, and their differences hardly beat predicting none (1.15 against 1.26 J/m²). The work functions of 41 faces, nearly all of elements, were 0.31 eV off, and 0.11 eV too low on average. Works between other compounds, and the distance, are unchecked. About a fifth of the library was added after this comparison: most of its magnets, ordered alloys and semimetals, every crystal of over 24 atoms, and those with Pr, Nd or a noble gas.", "properties": {"work of separation": {"bar": "missed, with an error in a change of 1.18 J/m², against a bar of 0.45 and 1.44 for predicting no change", "least_change_taken_as_resolved": "1.45 J/m²"}, "contact potential": {"bar": "missed, with an error in a change of 0.41 eV, against a bar of 0.30 and 0.82 for predicting no change", "least_change_taken_as_resolved": "0.45 eV"}}}, "warnings": ["Nothing tests how far the two crystals would react in time, or whether this interface could be grown. Other faces, endings or oxygen contents can give very different values."], "caution": "Some of these results are doubtful; see the notes after them.", "substrate": {"formula": "TaAs", "space_group": "I4_1md", "lattice_lengths_A": [3.437, 3.437, 11.67], "face": "(103)", "cells_in_the_ending": 1, "outer_planes_before_relaxing": "As, TaAs at 0.6 Å, Ta at 1.3 Å, As at 2.6 Å", "on_the_relaxed_bare_face": "each element's outermost atom lies at a depth of 0.0 Å for As and 0.9 Å for Ta", "bare_work_function_eV": 4.88}, "film": {"formula": "YCu5", "space_group": "P6/mmm", "lattice_lengths_A": [4.995, 4.995, 4.01], "face": "(10-10)", "cells_in_the_ending": 1, "outer_planes_before_relaxing": "YCu, Cu at 1.4 Å, Cu₂ at 2.2 Å, Cu at 2.9 Å", "on_the_relaxed_bare_face": "each element's outermost atom lies at a depth of 0.0 Å for Cu and 0.1 Å for Y", "note": "The lattice lengths are the unstrained crystal's, and the bare levels the strained film's.", "bare_work_function_eV": 3.44}, "fit": "4 cells of YCu₅(10-10) on 3 of TaAs(103), with [1-21-6] along [3-3-1], in 80.3 Å² and 132 atoms; the film is strained by +3.2% and −2.9% in the plane and +0.1% along its normal", "values": {"work_of_separation_J_per_m2": 2.42, "shortest_distance_across_A": 2.22, "contact_potential_eV": -1.44}, "standard_errors": {}, "definitions": {"work_of_separation_J_per_m2": "The energy to part the interface into two relaxed slabs, with the film still strained.", "shortest_distance_across_A": "The shortest distance between an atom of the substrate and one of the film.", "contact_potential_eV": "The film's work function less the substrate's, on the bare faces that join."}, "search": ["the learned potential PET-MAD, with D3's dispersion, relaxed 32 placings of 2 pairs of endings, and has a work of separation of 2.81 J/m² for this one", "TaAs ends, before relaxing and in one cell of its face, in As, TaAs at 0.6 Å, Ta at 1.3 Å, As at 2.6 Å", "YCu₅ ends, before relaxing and in one cell of its face, in YCu, Cu at 1.4 Å, Cu₂ at 2.2 Å, Cu at 2.9 Å"], "other_endings": ["in the same DFT with YCu₅ ending in Cu, Cu₂ at 0.7 Å, Cu at 1.4 Å, YCu at 2.9 Å, which ranks 0.44 J/m² behind: contact potential −0.53 eV and work of separation 1.99 J/m², with a bare work function of 4.35 eV for YCu₅ and Cu–As nearest across (its joined cell's furthest atom, of Cu, moved 0.69 Å)"], "bonding": "shortest distance across 2.22 Å (Cu–As, the film's atom first); contacts within 1.17 times their covalent radii and 0.7 Å of both atoms' shortest: Cu–As 7.5 per nm² at 2.22–2.54 Å, Y–As 8.7 per nm² at 2.78–3.21 Å, Cu–Ta 1.2 per nm² at 2.87 Å, Y–Ta 5.0 per nm² at 3.04–3.29 Å", "structure": {"cell_A": [[-5.156, -7.787, 0.0], [5.156, -7.787, 0.0], [0.0, 0.0, 38.4]], "symbols": "Ta Ta As As Ta Ta As As Ta Ta As As Ta Ta As As Ta Ta As As Ta Ta As As Ta Ta As As Ta Ta As As Ta Ta As As Ta Ta As As Ta Ta As As Ta Ta As As Ta Ta As As Ta Ta As As Ta Ta As As Cu Cu Cu Cu Y Cu Cu Cu Cu Cu Y Cu Cu Cu Cu Cu Y Cu Cu Cu Cu Cu Y Cu Cu Cu Cu Cu Y Cu Cu Cu Cu Cu Y Cu Cu Cu Cu Cu Y Cu Cu Cu Cu Cu Y Cu Cu Cu Cu Cu Y Cu Cu Cu Cu Cu Y Cu Cu Cu Cu Cu Y Cu Cu Cu Cu Cu Y Cu", "substrate_atoms": 60, "positions_from_the_learned_potential_A": [[0.0, -5.39, 7.34], [-0.0, -1.85, 7.63], [-1.72, -7.25, 6.94], [-1.72, -3.66, 8.01], [0.0, -7.52, 9.13], [-0.0, -4.27, 9.97], [-0.0, -1.61, 10.08], [-1.72, -6.16, 10.64], [3.44, -9.88, 11.94], [-0.0, -6.56, 12.59], [0.0, -3.96, 12.59], [0.0, -0.63, 13.24], [-1.73, -4.43, 14.5], [3.43, -8.83, 15.22], [0.01, -6.26, 15.13], [0.01, -2.86, 15.61], [-1.77, -6.78, 16.94], [-1.6, -3.54, 17.41], [3.44, -8.7, 17.93], [-0.02, -5.41, 18.23], [3.44, -5.39, 7.34], [-1.72, -9.64, 7.63], [1.72, -7.25, 6.94], [1.72, -3.66, 8.01], [3.44, -7.52, 9.13], [-1.72, -12.06, 9.97], [-1.72, -9.39, 10.08], [1.72, -6.16, 10.64], [-3.44, -9.88, 11.94], [3.44, -6.56, 12.59], [-1.72, -11.74, 12.59], [-1.72, -8.42, 13.24], [1.74, -4.42, 14.49], [-3.41, -8.84, 15.21], [3.5, -6.25, 15.16], [-1.71, -10.72, 15.79], [1.78, -6.78, 16.98], [1.58, -3.52, 17.46], [-3.4, -8.68, 17.93], [-1.75, -12.92, 18.33], [-3.44, -5.39, 7.34], [1.72, -9.64, 7.63], [-0.0, -15.04, 6.94], [-0.0, -11.45, 8.01], [-3.44, -7.52, 9.13], [1.72, -12.06, 9.97], [1.72, -9.39, 10.08], [0.0, -13.95, 10.64], [-0.0, -9.88, 11.94], [-3.44, -6.56, 12.59], [1.72, -11.74, 12.59], [1.72, -8.42, 13.24], [-0.0, -12.17, 14.48], [-0.01, -8.85, 15.22], [-3.51, -6.25, 15.16], [1.7, -10.71, 15.77], [0.0, -14.55, 17.16], [0.02, -11.15, 17.68], [-0.0, -8.55, 17.86], [-3.39, -5.14, 18.35], [-2.46, -10.83, 31.46], [-3.68, -8.88, 30.73], [3.92, -8.88, 30.73], [0.12, -3.04, 30.25], [-2.46, -10.83, 28.72], [0.12, -1.09, 28.7], [0.12, -3.04, 27.26], [3.99, -8.88, 26.56], [-3.74, -8.88, 26.56], [2.7, -10.83, 25.83], [0.16, -3.02, 24.42], [-2.49, -8.88, 24.4], [-2.45, -10.81, 22.98], [-3.71, -8.81, 22.21], [3.96, -8.85, 22.21], [0.16, -2.89, 21.61], [-2.38, -10.69, 20.18], [0.05, -1.07, 19.77], [-2.46, -6.93, 31.46], [1.48, -12.77, 30.73], [-1.23, -12.77, 30.73], [0.12, -14.72, 30.25], [-2.46, -6.93, 28.72], [0.12, -12.77, 28.7], [0.12, -14.72, 27.26], [-1.16, -12.77, 26.56], [1.41, -12.77, 26.56], [2.7, -6.93, 25.83], [0.12, -14.71, 24.39], [-2.49, -4.99, 24.42], [-2.41, -6.92, 23.01], [1.4, -12.83, 22.24], [-1.17, -12.84, 22.28], [0.12, -14.77, 21.46], [-2.3, -6.99, 20.15], [0.03, -12.82, 20.04], [2.7, -10.83, 31.46], [1.48, -8.88, 30.73], [-1.23, -8.88, 30.73], [0.12, -10.83, 30.25], [2.7, -10.83, 28.72], [0.12, -8.88, 28.7], [0.12, -10.83, 27.26], [-1.16, -8.88, 26.56], [1.41, -8.88, 26.56], [-2.45, -10.83, 25.83], [0.12, -10.84, 24.39], [2.69, -8.88, 24.41], [2.68, -10.83, 23.02], [1.38, -8.9, 22.28], [-1.15, -8.88, 22.28], [0.09, -10.91, 21.59], [2.59, -10.71, 20.2], [0.12, -9.02, 20.12], [2.7, -6.93, 31.46], [1.48, -4.99, 30.73], [-1.23, -4.99, 30.73], [0.12, -6.93, 30.25], [2.7, -6.93, 28.72], [0.12, -4.99, 28.7], [0.12, -6.93, 27.26], [-1.16, -4.99, 26.56], [1.41, -4.99, 26.56], [-2.45, -6.93, 25.83], [0.14, -6.9, 24.44], [2.69, -4.98, 24.42], [2.65, -6.95, 23.03], [1.4, -4.96, 22.33], [-1.16, -4.94, 22.33], [0.12, -6.92, 21.64], [2.59, -7.01, 20.2], [0.14, -4.8, 20.33]], "relaxed_positions_A": [[0.0, -5.39, 7.34], [-0.0, -1.85, 7.63], [-1.72, -7.25, 6.94], [-1.72, -3.66, 8.01], [0.0, -7.52, 9.13], [-0.0, -4.27, 9.97], [-0.0, -1.61, 10.08], [-1.72, -6.16, 10.64], [3.44, -9.88, 11.94], [0.0, -6.56, 12.59], [0.0, -3.96, 12.59], [0.0, -0.63, 13.24], [-1.73, -4.4, 14.5], [3.44, -8.83, 15.22], [0.01, -6.26, 15.14], [0.01, -2.88, 15.67], [-1.79, -6.76, 16.97], [-1.59, -3.52, 17.5], [3.42, -8.67, 17.96], [-0.0, -5.5, 18.26], [3.44, -5.39, 7.34], [-1.72, -9.64, 7.63], [1.72, -7.25, 6.94], [1.72, -3.66, 8.01], [3.44, -7.52, 9.13], [-1.72, -12.06, 9.97], [-1.72, -9.39, 10.08], [1.72, -6.16, 10.64], [-3.44, -9.88, 11.94], [3.44, -6.56, 12.59], [-1.72, -11.74, 12.59], [-1.72, -8.42, 13.24], [1.74, -4.41, 14.5], [-3.43, -8.83, 15.22], [3.51, -6.25, 15.16], [-1.72, -10.71, 15.8], [1.81, -6.76, 16.98], [1.59, -3.51, 17.53], [-3.39, -8.66, 17.96], [-1.72, -12.89, 18.34], [-3.44, -5.39, 7.34], [1.72, -9.64, 7.63], [-0.0, -15.04, 6.94], [-0.0, -11.45, 8.01], [-3.44, -7.52, 9.13], [1.72, -12.06, 9.97], [1.72, -9.39, 10.08], [0.0, -13.95, 10.64], [0.0, -9.88, 11.94], [-3.44, -6.56, 12.59], [1.72, -11.74, 12.59], [1.72, -8.42, 13.24], [0.0, -12.15, 14.49], [0.0, -8.85, 15.23], [-3.5, -6.25, 15.16], [1.72, -10.7, 15.79], [0.01, -14.53, 17.15], [0.02, -11.14, 17.65], [0.0, -8.54, 17.92], [-3.4, -5.11, 18.35], [-2.5, -10.73, 31.52], [-3.72, -8.78, 30.78], [3.89, -8.78, 30.78], [0.08, -2.94, 30.3], [-2.49, -10.73, 28.77], [0.09, -1.0, 28.75], [0.09, -2.94, 27.31], [3.95, -8.78, 26.62], [-3.78, -8.78, 26.62], [2.67, -10.73, 25.89], [0.09, -2.94, 24.48], [-2.49, -8.78, 24.46], [-2.46, -10.73, 23.08], [-3.75, -8.72, 22.25], [3.92, -8.73, 22.24], [0.09, -2.79, 21.65], [-2.42, -10.67, 20.3], [0.04, -1.0, 19.76], [-2.5, -6.84, 31.52], [1.44, -12.68, 30.78], [-1.27, -12.68, 30.78], [0.08, -14.62, 30.3], [-2.49, -6.84, 28.77], [0.09, -12.68, 28.75], [0.09, -14.62, 27.31], [-1.2, -12.68, 26.62], [1.38, -12.68, 26.62], [2.67, -6.84, 25.89], [0.09, -14.64, 24.42], [-2.49, -4.9, 24.47], [-2.43, -6.83, 23.04], [1.36, -12.76, 22.31], [-1.2, -12.76, 22.32], [0.08, -14.67, 21.46], [-2.3, -6.91, 20.18], [0.04, -12.65, 20.09], [2.66, -10.73, 31.52], [1.44, -8.78, 30.78], [-1.27, -8.78, 30.78], [0.08, -10.73, 30.3], [2.66, -10.73, 28.77], [0.09, -8.78, 28.75], [0.09, -10.73, 27.31], [-1.2, -8.78, 26.62], [1.38, -8.78, 26.62], [-2.49, -10.73, 25.89], [0.09, -10.74, 24.51], [2.67, -8.78, 24.46], [2.63, -10.73, 23.08], [1.36, -8.8, 22.32], [-1.2, -8.79, 22.32], [0.08, -10.81, 21.72], [2.57, -10.69, 20.3], [0.07, -8.96, 20.2], [2.66, -6.84, 31.52], [1.44, -4.89, 30.78], [-1.27, -4.89, 30.78], [0.08, -6.84, 30.3], [2.66, -6.84, 28.77], [0.09, -4.89, 28.75], [0.09, -6.84, 27.31], [-1.2, -4.89, 26.62], [1.38, -4.89, 26.62], [-2.49, -6.84, 25.89], [0.09, -6.84, 24.52], [2.66, -4.9, 24.47], [2.6, -6.83, 23.05], [1.39, -4.83, 22.33], [-1.22, -4.83, 22.33], [0.08, -6.81, 21.7], [2.46, -6.92, 20.2], [0.09, -4.64, 20.3]], "largest_force_eV_per_A": 0.026}, "notes_on_the_results": {"warnings": ["TaAs has few states at its Fermi level, which its faces, strain or doping can therefore move, and it's calculated without spin–orbit coupling."]}, "run_times": ["structure search with the learned potential PET-MAD and D3 (132 atoms): 233 s on 16 vCPUs (AMD EPYC).", "r²SCAN+rVV10 relaxation of a slab in our DFT code, 5 runs (60 to 132 atoms): 85 to 464 s each on 16 vCPUs (AMD EPYC, Intel Xeon).", "r²SCAN+rVV10 single point of a slab in our DFT code, 2 runs (132 atoms): 426 to 538 s each on 60 vCPUs (Intel Xeon).", "r²SCAN+rVV10 single point of a slab in our DFT code, 3 runs (60 to 72 atoms): 162 to 695 s each on 16 vCPUs (Intel Xeon)."]}